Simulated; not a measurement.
{"material": "amorphous Hf₄₄Ta₂₉Al₂₂Sc₅ oxide", "nominal_atomic_percent": {"Al": 7.31, "Hf": 14.62, "O": 66.78, "Sc": 1.66, "Ta": 9.63}, "how_its_cells_were_made": "The learned potential PET-MAD-S 1.6 cooled 6 melts of about 99 atoms (starting temperature 4100 to 4500 K) at 91 to 99 K/ps, with its pressure corrected to DFT's, to 45% of their starting temperature, and then to 300 K in a few ps. VASP, in r²SCAN+rVV10 without spin, then relaxed each glass's atoms and volume at 0 K. Springs kept the hot anions from pairing. So fast a quench leaves more disorder than a real glass has, and the composition may really crystallise or unmix.", "cell": "Number 1 of 6. One cell's values scatter about the glass's.", "atoms_in_the_cell": {"Al": 7, "Hf": 14, "O": 64, "Sc": 2, "Ta": 9}, "structure": {"method": "A learned potential's quench, last relaxed in r²SCAN+rVV10 by our DFT code.", "cubic_cell_side_angstrom": 10.55, "positions_angstrom": {"Al": [[8.81, 6.4, 5.62], [4.24, 2.88, 10.45], [8.25, 9.94, 10.27], [1.16, 2.13, 10.15], [0.26, 7.04, 0.53], [2.05, 4.98, 9.9], [9.65, 4.41, 0.85]], "Hf": [[0.23, 9.4, 5.07], [6.39, 8.13, 4.52], [9.43, 3.9, 8.33], [1.59, 9.27, 9.59], [3.58, 6.86, 4.97], [6.99, 5.08, 3.37], [4.48, 5.97, 0.96], [2.27, 8.42, 2.33], [8.56, 8.14, 2.22], [7.45, 6.35, 10.54], [3.25, 10.23, 5.44], [4.17, 3.09, 4.55], [0.07, 0.8, 7.42], [7.89, 0.5, 3.65]], "O": [[8.44, 10.32, 1.55], [6.64, 0.67, 7.52], [1.4, 0.8, 8.98], [5.86, 8.84, 7.94], [9.65, 1.44, 2.98], [8.2, 2.1, 5.0], [3.11, 3.3, 6.37], [3.82, 9.85, 2.47], [5.19, 4.23, 0.4], [7.6, 7.65, 6.28], [8.12, 7.03, 3.88], [3.85, 9.38, 9.54], [6.46, 10.47, 10.22], [5.65, 6.97, 9.91], [6.68, 9.0, 2.74], [3.75, 1.09, 4.19], [0.57, 5.35, 0.19], [2.63, 2.84, 3.04], [1.88, 6.27, 6.2], [1.31, 0.46, 5.82], [4.08, 1.5, 1.06], [1.27, 6.58, 3.0], [3.84, 7.15, 2.67], [8.31, 4.05, 2.21], [1.1, 1.66, 1.32], [0.67, 4.12, 4.74], [1.28, 10.32, 3.25], [7.55, 3.96, 7.47], [2.79, 4.94, 1.36], [10.21, 3.04, 10.08], [5.61, 2.61, 5.88], [8.51, 4.81, 9.92], [10.22, 7.57, 5.74], [10.11, 10.37, 10.39], [7.99, 8.24, 0.19], [10.54, 8.52, 1.68], [4.58, 8.7, 5.15], [9.21, 6.38, 1.28], [3.5, 5.98, 9.64], [6.49, 6.25, 1.72], [6.96, 10.03, 5.22], [9.64, 5.76, 7.2], [5.5, 3.86, 3.36], [9.36, 9.46, 3.65], [1.91, 10.08, 0.94], [2.16, 8.52, 4.74], [3.13, 4.94, 4.4], [4.81, 1.92, 9.11], [3.92, 0.1, 7.18], [2.01, 7.65, 0.47], [5.58, 6.31, 4.52], [0.64, 9.18, 7.49], [8.39, 4.81, 4.87], [9.28, 10.3, 6.18], [6.37, 1.18, 2.73], [0.07, 7.62, 9.37], [0.48, 2.94, 7.21], [4.4, 6.67, 6.93], [1.24, 5.16, 8.26], [2.53, 3.24, 9.96], [8.57, 9.63, 8.55], [0.19, 3.96, 2.26], [2.42, 7.82, 8.24], [8.93, 1.91, 7.84]], "Sc": [[9.5, 3.36, 3.78], [5.61, 10.43, 1.58]], "Ta": [[4.3, 7.49, 8.55], [0.6, 7.14, 7.51], [2.76, 1.02, 2.33], [10.44, 0.08, 1.74], [1.74, 4.78, 2.93], [1.61, 4.29, 6.4], [7.26, 2.34, 6.64], [7.55, 9.44, 7.04], [5.09, 0.15, 8.71]]}}, "density": {"method": "The volume that VASP's r²SCAN+rVV10 gave after the learned potential's quench.", "known_error": "It was 4% from the measured density (root mean square) in 45 oxide glasses and dense films.", "g_per_cm3": 7.68}, "thermal_conductivity": {"method": "Calculated by the harmonic theory of Allen and Feldman, in r²SCAN+rVV10 without spin, by our plane-wave PAW DFT code. That relaxed the cell's atoms again at its volume, to 0.003 eV/Å, and found its force constants by perturbation theory, at 500 eV and Γ. They were interpolated to 4×4×4 wavevectors, with the long-ranged forces of the Born charges. A mode's diffusivity sums its couplings to the others by the heat flux, and we gave that sum's delta function a Gaussian's standard deviation of 1.3 meV, which is four spacings of the lower half of the modes. The modes have Bose–Einstein statistics, and the structure is frozen at every temperature. Anharmonicity, the long free paths of sound waves, any electrons' heat and a film's interfaces are left out.", "known_error": "It usually reads low, and it failed its check on films. For about 55 bulk oxide glasses at room temperature, it gave a median 0.8 of the measured value, and 0.65 to 1.1 for eight in ten. About a quarter of those were measured as diffusivities, which we multiplied by our own heat capacities. For 19 oxide and nitride films the median was 0.8 too, but that range was 0.5 to 1.6, and it predicted the changes between one laboratory's films no better than assuming none. In–Zn and In–Ga–Zn oxides read 0.45 to 0.75, and no oxide of Hf or Zr could be checked. Other temperatures are nearly unchecked, and the cold values can be much lower still, as Si₃N₄'s was at 100 K.", "at_300_k_w_per_m_k": 0.813, "along_x_y_and_z_at_300_k_w_per_m_k": [0.819, 0.814, 0.807], "by_temperature_w_per_m_k": {"100 K": 0.37, "150 K": 0.526, "200 K": 0.65, "250 K": 0.744, "300 K": 0.813, "400 K": 0.903, "500 K": 0.955, "600 K": 0.986}}, "dielectric_response": {"method": "Perturbation theory in r²SCAN+rVV10 by our DFT code, on a shifted 2×2×2 mesh, with the ions' part from the harmonic modes at Γ. One soft mode can dominate that part in a cell.", "known_error": "These weren't themselves checked against measurements. In 356 oxide cells both constants were a median 2% above those of a method in VASP, whose static constant erred by about 25% against measured oxides. That one was 1.6 to 1.8 times too high for five of nine films with much La or Zr, and only 0.4 to 0.6 of the four highest measured constants, those of Nb₂O₅, SrTa₂O₆, LaLuO₃ and a bismuth borate.", "electronic_dielectric_constant": 4.09, "static_dielectric_constant": 17.5, "mean_born_charges_e": {"Al": 3.19, "Hf": 4.89, "O": -2.33, "Sc": 3.79, "Ta": 5.66}}, "run_times": ["r²SCAN+rVV10 relaxation, perturbation theory with a field and Allen–Feldman sums in our DFT code (96 atoms): 511 s on 16 vCPUs (AMD EPYC)."]}